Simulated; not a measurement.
{"formula": "Sr2PdZrO6", "space_group": "P2_1/c", "property": "barrier to an ion's migration", "of": {"ion": "Sr", "charge": 2, "mechanism": "vacancy", "path": "the easiest"}, "method": {"name": "HSE06 in a supercell, on paths from nudged elastic bands in the learned potential PET-MAD", "program": "The DFT code, with UPET 0.3.1 and ASE 3.30 for the paths", "known_error": ""}, "notes": ["The barrier is the least energy, above the lowest form of one isolated vacancy, at which the hops that were found join into an endless path. The energy to make the vacancy, its binding to other defects, and zero-point motion are left out.", "The supercell has 80 atoms and repeats every 11.3 Å, with the crystal's lattice held. The vacancy is made by removing Sr²⁺, against a uniform background charge, so no polaron goes with it. The lattice is r²SCAN's, and HSE06's own could give another barrier. The potential has no notion of charge, so its own energies may be those of another charge.", "The potential's own figures and the size corrections come from structures that the learned potential PET-MAD relaxed and DFT didn't. The potential was trained on r²SCAN, and has no notion of charge.", "Each energy has its own size correction, for the strain between the defect and its periodic copies, which the potential finds in a cell of 320 atoms. By a sum over point charges, the charge's interaction with its copies makes the barrier too high by about 0.8 eV divided by the static permittivity, which wasn't calculated.", "HSE06 samples the supercell's whole zone with one special k-point.", "Fixed settings of the search for hops, unless a run says otherwise: BFGS relaxes the defect's forms to 0.015 eV/Å or for 150 steps, whichever comes first. Each hop is first relaxed halfway along, in up to 5 of the roomiest ways past the atoms in between. Only hops that may bear on a barrier, and a few more, get a band, by one of those ways. Another way gets one only if its middle lies below that band's top, so a lower way can be missed. A band starts with 5 to 9 images between its ends, and has springs of 1 eV/Å² and the improved tangent. FIRE moves it to 0.3 eV/Å or for 25 steps, and then, with its top image climbing and looser limits for the others, to 0.04 eV/Å or for 80 steps. A band that passes a resting place is split there. A top image that hasn't settled is then moved on its own, by BFGS. A hop is given up if its ends relax to other places, if over 0.12 eV/Å is left on its top image, or if an atom jumps over 2.2 Å between images. In a larger cell BFGS relaxes each form and saddle to 0.01 eV/Å or for 110 steps, with a saddle kept from moving along its unstable mode, or along its band if none is found. It counts as lost there if its fastest atom's distance to one of its 4 nearest neighbours changes by over 0.3 Å. Any band still running 120 minutes into the search is stopped, and so is any relaxation at 180 minutes.", "Fixed settings of the denser bands in PET-MAD: up to 12 hops that still have no saddle, and may decide the easiest path or the barrier that was asked for, get such bands from two starts, and keep the lower. Those have 7 to 35 images between their ends, whatever number the run has set, and springs of 5 eV/Å². FIRE moves them whole for up to 250 steps, and only then do their top images climb, by BFGS. They are given up 220 minutes into the search, and in this potential the search's other two limits on time are 180 minutes longer than usual.", "Fixed settings of DFT's correction of a hop: it takes up to 10 quasi-Newton steps, which start from the potential's force constants and move no atom over 0.2 Å. They end once the next is predicted to change the energy by under 0.02 eV, or 0.06 after the last that is allowed, and that change is added. A saddle whose first forces reach 0.15 eV/Å (rms) is also tested by a step off it, if any step is left. HSE06 takes its own such steps after the semilocal functional's, from that one's geometry and force constants wherever it has settled the cell.", "The remaining notes are on the crystal's structure and ground state.", "In our tests on compounds of Rh, Ir, Pd, Pt or Au with oxygen or a halogen, the gap in r²SCAN was typically 30 to 50% narrower than HSE06's, which may itself be too wide."], "caution": "Some of these results are doubtful; see the notes after them.", "structure": {"cell": {"a": 5.691, "b": 5.667, "c": 9.826, "beta": 125.28}, "sites": [["Sr", "4e", 0.2454, 0.0191, 0.7489], ["Pd", "2a", 0, 0, 0], ["Zr", "2d", 0.5, 0, 0.5], ["O", "4e", 0.1907, 0.2287, 0.4712], ["O", "4e", 0.2407, 0.7202, 0.4704], ["O", "4e", 0.3012, 0.0067, 0.2453]], "relaxed_in": "r²SCAN", "starting_structure": "a calculated one from the Alexandria database"}, "values": {"barrier_eV": 3.13, "path_crosses_the_crystal": "along [101]", "hops_calculated_in_DFT": [{"between": "two Sr sites", "length_Å": 4.0, "saddle_above_the_lowest_form_eV": 3.09}, {"between": "two Sr sites", "length_Å": 4.03, "saddle_above_the_lowest_form_eV": 3.13}, {"between": "two Sr sites", "length_Å": 3.99, "direction": "along ⟨110⟩", "saddle_above_the_lowest_form_eV": 3.17}, {"between": "two Sr sites", "length_Å": 4.04, "direction": "along ⟨110⟩", "saddle_above_the_lowest_form_eV": 3.17}], "neighbours_of_the_moving_ion": {"at_the_limiting_saddle": "4 O at 2.31 Å and 2 Pd at 2.93 Å", "nearest_other_atom_there": "Zr at 3.02 Å", "nearest_O_there_had_they_not_moved": "1.82 to 2.23 Å", "nearest_O_when_it_is_on_its_lattice_site": "8 at 2.55 to 2.85 Å"}, "size_correction_in_the_barrier_eV": -0.05, "by_the_learned_potential_alone": {"barrier_eV": 3.53, "energies_along_the_limiting_hop_without_size_correction_eV": [0.0, 0.22, 1.2, 2.73, 3.58, 2.64, 1.15, 0.21, 0.0], "limiting_hop_bows_by_Å": 0.0}}, "ground_state": {"method": "r²SCAN", "program": "dft", "energy_above_hull_meV_per_atom": 0, "magnetic_order": "none"}, "notes_on_the_results": {"notes": ["For comparison, r²SCAN by the DFT code puts the limiting saddle 3.29 eV above the same form of the vacancy, with the same correction for the cell's size, where HSE06 has 3.13.", "On the vacancy as r²SCAN had relaxed it, HSE06 found forces of 0.12 eV/Å (rms), and took 1 step, which moved atoms by up to 0.04 Å. On the saddle as r²SCAN had relaxed it, HSE06 found forces of 0.14 eV/Å (rms), and took 1 step, which moved atoms by up to 0.07 Å.", "HSE06's barrier was sought only for the easiest path. In the semilocal functional, the easiest path takes 3.29 eV, and joining hops into one network in all three directions takes 3.33 eV, by a calculation that rests partly on structures which only the potential relaxed.", "The potential's own barrier is rough, as any over 3 eV is, since a potential learns few cells that are so squeezed.", "In the supercell the potential has 3.58 eV for the saddle that limits its own easiest path, and on the same structures, with no atom moved, a second potential, PET-OMat, has 3.29 eV.", "The search follows a limited number of forms and hops, and can miss a lower path. Of 10 candidate hops, 4 were followed to a saddle. The search dropped 6 of the 10 beforehand, for lying over about 5 eV halfway or for sliding to another resting place."]}, "run_times": {"this_property": ["HSE06 single point, 11 runs: from 13 s (20 atoms, 24 k-points) to 47 s (79 atoms, 1 k-point, charged cell) on 16 vCPUs (AMD EPYC), summing to 7.2 min.", "r²SCAN single point, 15 runs: from 6 s (20 atoms, 24 k-points) to 31 s (79 atoms, 1 k-point, charged cell) on 4 vCPUs, summing to 6.0 min.", "The learned potential PET-MAD, relaxations and nudged elastic bands for a vacancy's hops, then single points of the smaller cell in PET-OMat (79 atoms, at least 4 paths, minima and saddles relaxed again with 319 atoms): 3.9 min on 16 vCPUs (AMD EPYC).", "The learned potential PET-MAD, finite-difference Hessian to precondition DFT's steps, 5 runs (79 atoms): 82 s to 2.1 min each on 4 vCPUs (AMD EPYC), summing to 8.6 min.", "Together these used 3.9 vCPU-hours."]}}